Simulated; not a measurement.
{"formula": "WFe3Al2", "space_group": "P4/mmm", "property": "altermagnetism and spin splitting", "method": {"name": "r²SCAN", "program": "dft", "known_error": "Its classing of a given order agreed with a second analysis for all 137 antiferromagnets in our tests, so it is as sure as the calculated order and structure."}, "notes": ["The values leave out spin–orbit coupling.", "The remaining notes are on the crystal's structure and ground state.", "r²SCAN puts the magnetic metals Cr, Fe and Co too low in energy beside many of their compounds, so one that has been made can seem unstable, most of all where that element is among its competing phases.", "r²SCAN can give a metal moments that are too large, or that the real one lacks, and can choose the wrong order."], "structure": {"cell": {"a": 2.958, "c": 8.795}, "sites": [["W", "1a", 0, 0, 0], ["Fe", "1d", 0.5, 0.5, 0.5], ["Fe", "2h", 0.5, 0.5, 0.1742], ["Al", "2g", 0, 0, 0.3381]], "relaxed_in": "r²SCAN", "starting_structure": "a calculated one from the Alexandria database"}, "values": {"is_altermagnet": false, "largest_spin_moment_within_a_sphere_μB": 2.2}, "ground_state": {"method": "r²SCAN", "program": "dft", "energy_above_hull_meV_per_atom": 105, "magnetic_order": "antiferromagnetic"}, "notes_on_the_results": {"notes": ["In the calculated order, spins are parallel out to 2.87 Å, and opposed in all of the Fe1–Fe1 pairs at 2.96 Å and in all of the Fe2–Fe2 pairs at 2.96 Å. An element's sites are numbered as they come in the structure. The real crystal's pattern can be another.", "It isn't an altermagnet, since a translation takes one spin's atoms to the other's, which makes the two spins' bands the same at every k-point. None of the orders that were searched is one."]}}